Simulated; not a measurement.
{"formula": "Sr2AlOsO6", "space_group": "Fm-3m", "property": "magnetocrystalline anisotropy and orbital moments", "method": {"name": "r²SCAN with spin–orbit coupling", "program": "dft", "known_error": "On insulators with first-row d³ or high-spin d⁵ ions in our tests, it missed the measured anisotropy by up to 0.35 meV per magnetic atom."}, "notes": ["These values belong to the calculated collinear order, which may well not be the real one, and another order would have others.", "With 4d and 5d ions we have set three insulators against measurements, whose sizes are uncertain by a factor of two or three. For SrRu₂O₆ and NaOsO₃ r²SCAN gave the measured easy axis, but a smaller size, by up to about five times, or fifteen with canting left out. For (NH₄)₂ReF₆, with rubidium standing in for its ammonium, it gave about twice the size that a powder's susceptibility suggests, and the other sign.", "The finest k-mesh has 216 points, with a smearing of 0.05 eV.", "The anisotropy is for 0 K, and includes the dipolar energy.", "The remaining notes are on the crystal's structure and ground state.", "The magnetic orders were compared without spin–orbit coupling, which is strong on Os, and can change which is lowest.", "r²SCAN can choose the wrong magnetic order, or give one to a crystal that really has none."], "caution": "The crystal's structure or ground state is in some doubt; see the notes after the results.", "structure": {"cell": {"a": 7.719}, "sites": [["Sr", "8c", 0.25, 0.25, 0.25], ["Al", "4a", 0, 0, 0], ["Os", "4b", 0.5, 0.5, 0.5], ["O", "24e", 0.2464, 0, 0]], "relaxed_in": "r²SCAN", "starting_structure": "a calculated one from the Alexandria database"}, "values": {"anisotropy_constant_MJ_per_m3": 4.76, "anisotropy_energy_meV_per_magnetic_atom": 3.4, "easy_axis": "c", "direction_is_clear_of_the_known_error": true}, "ground_state": {"method": "r²SCAN", "program": "dft", "energy_above_hull_meV_per_atom": 0, "magnetic_order": "antiferromagnetic"}, "notes_on_the_results": {"notes": ["In the calculated order, spins are opposed in 2/3 of the Os–Os pairs at 5.46 Å and in none at 7.72 Å. The real crystal's pattern can be another.", "The anisotropy is from self-consistent runs with spin–orbit coupling, since second variation fails for it. In r²SCAN, without the coupling, the spin moments within atomic spheres are Os ±1.29, O ±0.12 μB. Without spin–orbit coupling, and on a rough k-mesh, the gap is about 0.5 eV. With the coupling, the narrowest in the self-consistent runs is 0.44 eV.", "The easy axis is c. Spins at right angles to it, along a, cost 3.41 meV per magnetic atom more, so K = 4.76 MJ/m³. The order has less symmetry than the crystal, and this is for the domain whose spins are reversed by the shortest step along [011] and kept by that along [110].", "No orbital moments are given, since they come from second variation, which fails for this crystal.", "The remaining notes are on the crystal's structure and ground state.", "Without a U, the gap in r²SCAN of a compound with moments on an open d shell can be several times too narrow."]}, "run_times": {"this_property": ["r²SCAN single point with force-theorem magnetic anisotropy, stopped by an error (20 atoms, 64 k-points, spin-polarised): 23 s on 16 vCPUs (Intel Xeon).", "r²SCAN single point (20 atoms, 64 k-points, spin-polarised): 23 s on 4 vCPUs (Intel Xeon).", "pymatgen, Ewald sums of magnetic dipoles: 1 s on 4 vCPUs (AMD EPYC).", "r²SCAN+SOC single point, 6 runs (20 atoms): from 42 s to 4.0 min (both of those: 216 k-points) on 16 vCPUs, summing to 11 min.", "Together these used 3.0 vCPU-hours."]}}